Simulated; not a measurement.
{"formula": "BiIrI6", "space_group": "C2", "property": "orbital make-up of the electronic states", "method": {"name": "r²SCAN+rVV10, with Löwdin's projections of the states", "program": "our DFT code", "known_error": "In our tests on 61 crystals, our DFT code and VASP agreed within 0.05 eV on a centre and 1 point on a share nine times in ten, but another choice of orbitals often changes a share by 10 to 60% of itself, and typically moves a centre by 0.1 eV, or by 0.3 for an early metal's d and 0.7 for a metal's p."}, "notes": ["Our DFT code projects the states on free atoms' orbitals, made orthogonal by Löwdin's method, and our own script averages over energy, so counts and shares are approximate.", "A shell's centre is the mean energy of the middle 80% of its filled states, over all its element's atoms, and its marks are the means around their 10% and 90% points. Its count includes its share of the bonds, so a formally empty shell has one too.", "Energies are from the valence-band top, and states are counted down to −12 eV, or −17 for Bi 6s, Bi 6p and I 5p. A shell may have gaps between its marks, so its centre is a mean and needn't be a level. Weight in a distant band can pull a mark far out, and the centre too.", "The shares of the highest filled and the lowest empty state are means over any states that are degenerate with them. Those within 0.3 eV can differ, since a flatter band nearby can outweigh that state.", "The rest of the states lies in shells that aren't named, such as most elements' outer s, or in no orbital, as between the atoms. Most metals' empty p shells aren't projected on, so their neighbours' counts and shares take in part of that weight.", "These states are calculated without spin–orbit coupling, which would split Bi 6p, I 5p and Ir 5d.", "The remaining notes are on the crystal's structure and ground state.", "Without spin–orbit coupling, the gap in r²SCAN+rVV10 of a compound of Pb, Bi or Po can be far wider than the real one, as it is in PbTe and Bi₂Te₃.", "With spin–orbit coupling a gap in r²SCAN+rVV10 is usually too narrow, so it needn't be nearer the real one than the gap without."], "values": {"filled_shells": {"Bi 6s": {"electrons_per_atom": 2.0, "centre_eV": -10.55, "lower_mark_eV": -13.5, "upper_mark_eV": -4.4}, "Bi 6p": {"electrons_per_atom": 2.3, "centre_eV": null, "lower_mark_eV": null, "upper_mark_eV": -1.7}, "Ir 5d": {"electrons_per_atom": 7.8, "centre_eV": -2.29, "lower_mark_eV": -4.2, "upper_mark_eV": -0.3}, "I 5p": {"electrons_per_atom": 5.2, "centre_eV": -2.31, "lower_mark_eV": -4.4, "upper_mark_eV": -0.6}}, "shares_within_0.3_eV_of_the_valence_band_top_percent": {"I 5p": 56, "Ir 5d": 39, "Bi 6s": 4, "the rest": 1}, "shares_within_0.3_eV_of_the_conduction_band_bottom_percent": {"I 5p": 44, "Ir 5d": 40, "Bi 6p": 9, "the rest": 7}, "shares_of_the_highest_filled_state_percent": {"I 5p": 58, "Ir 5d": 35, "Bi 6s": 6, "the rest": 1}, "shares_of_the_lowest_empty_state_percent": {"Ir 5d": 44, "I 5p": 41, "Bi 6p": 7, "the rest": 7}}, "structure": {"cell": {"a": 7.307, "b": 12.66, "c": 7.084, "beta": 109.52}, "sites": [["Bi", "2a", 0, 0, 0], ["Ir", "2a", 0, 0.6671, 0], ["I", "4c", 0.2289, 0.8126, 0.2462], ["I", "4c", 0.2216, 0.6707, 0.7646], ["I", "4c", 0.2208, 0.5181, 0.2425]], "relaxed_in": "r²SCAN+rVV10", "starting_structure": "a calculated one from the Open Quantum Materials Database"}, "ground_state": {"method": "r²SCAN+rVV10", "program": "our DFT code", "energy_above_hull_meV_per_atom": 48, "magnetic_order": "none"}, "notes_on_the_results": {"notes": ["Part of Bi 6p lies far down, among the s bands, which pull its lower mark down to −10.5 eV, and can pull its centre too, which comes out at −4.02 eV, so neither is given as a value."]}, "run_times": {"this_property": ["Our DFT code, r²SCAN+rVV10 single point with density of states (8 atoms, 4×4×4 k-mesh, 9×9×9 k-mesh for the density of states): 28 s on 16 vCPUs (AMD EPYC)."]}}